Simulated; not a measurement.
{"subject": "Diffusion of La along the Σ5 (210)[001] symmetric tilt boundary of Rh (fcc)", "series": ["Solutes and the host's own atoms diffusing along the Σ5 (210)[001] symmetric tilt boundary of Rh (fcc), in which the moving element changes", "Diffusion of La along grain boundaries of Rh (fcc), in which the boundary changes", "Diffusion of La along the Σ5 (210)[001] symmetric tilt boundary of metals, in which the host changes"], "method": "Plane-wave PAW r²SCAN, at a cutoff of 450 eV, with no spin–orbit coupling, zero-point energy, tunnelling or entropy. The periodic cell has 150 sites and one defect, 8.5 Å from its images. Its size is fixed, as are the atoms at its second boundary, 13.1 Å away. The perfect crystal's cell has 108 sites, and meshes that are about as dense. A learned potential proposed the defect's forms and the hops between them, some of several atoms at once, within about 4.5 Å of the boundary. An optimiser of ours then relaxed on r²SCAN's forces the forms that might be lowest, and the forms and saddles of the lowest routes, aiming at 0.03 eV/Å, on 5 k-points and with a Gaussian smearing of 0.25 eV. Those runs had no spin. It passed by those of the host's hops that the potential, corrected by the case's DFT results, put about 0.3 eV or more under their route's top. Hops in which atoms pass from site to site in a ring round the cell were left out. Each relaxed hop was traced from end to end, in steps that move no atom by more than about 1 Å, so a short one may have no points but its ends and its top. No frequencies were calculated. Each energy is a single point on 25 k-points, with a search for lower electronic states, extrapolated from a smearing of 0.15 eV. There the program solves a few k-points and interpolates to the rest, and the search's trials take a coarser mesh. The other methods are such single points on r²SCAN's deciding structures, on 25 k-points, scaled to their own volume of Rh: PBEsol (360 eV, lengths × 0.9943) and RPBE (360 eV, lengths × 1.0142). Lengths, charges and moments are r²SCAN's. A route is a chain of hops that carries La on without end, at least partly along the named direction, and its migration barrier is its highest point over that defect's lowest form. A guest and its vacancy or extra atom travel together, within about half the cell's width, so routes on which they part are left out. Each activation energy counts from the lowest state in its own cell, so where the boundary binds the mover it can have a higher one than the crystal and still carry more. An activation energy adds the cost of forming that defect from the lowest state of La in the same cell, with the host's atoms taken from or given to the perfect crystal.", "known_errors": "In random cases without a gap, a second search, twice as hard and on another potential, changed the easiest direction's value by 0.03 eV on average (2% of the mean value), and by over 0.1 eV in 4 of 32, and the other direction's by 0.02 eV on average (1% of the mean value), and by over 0.1 eV in 3 of 32. In tests, mostly of metals' grain boundaries, a new search in a cell of about twice the area changed the easiest direction's value by 0.15 eV on average (8% of the mean value), and by over 0.1 eV in 7 of 12, and the other direction's by 0.13 eV on average (6% of the mean value), and by over 0.1 eV in 3 of 11. One ordered boundary or interface at 0 K isn't a real one, which is more disordered and has many routes.", "lab_check": "This sort missed its lab check, of activation energies in metals. Differences between guests in one metal were off by 0.41 eV, or 148% of their measured size. Differences between metals' self-diffusion were off by 0.50 eV, or 54% of their measured size. Most guests' measurements are of the triple product, which includes segregation, and were compared with the route's top over the guest in the perfect crystal. The median of three of our higher-energy boundaries stood for a polycrystal. Each was taken in its easiest direction, though a real polycrystal needs the harder ones too.", "clean_boundary": {"method": "r²SCAN", "crystal": "fcc", "sigma": 5, "disorientation_deg": 36.87, "energy_J_m2": 1.457, "excess_volume_A": 0.38, "work_of_separation_J_m2": 4.15, "roomiest_hole_radius_A": 2.2, "roomiest_hole_radius_in_the_bulk_A": 1.9, "repeat_in_coincidence_cells": 1, "found_by": "A search of 1,798 trials on interatomic potentials, ranked by the learned PET-MAD, varied the grains' slide, the boundary's number of atoms and its repeat, at the crystal's composition. r²SCAN relaxed the lowest candidates, and this is the lowest of those that ended soundly, or the simplest that ties with it."}, "doubts": ["Some of these results are doubtful; see the notes after them."], "in_the_perfect_crystal": [{"defect": "La on a site", "searched": {"PET-MAD": {"starts": 5, "forms": 1}, "r²SCAN": {"forms": 1}}, "forms": [{"form": "A", "La": {"neighbours_A": {"Rh": [2.78, 2.78, 2.78, 2.78, 2.78, 2.78, 2.78, 2.78, 2.78, 2.78, 2.78, 2.78]}, "next_atom_beyond_those_A": 3.79, "Voronoi_volume_A3": 15.2, "from_the_nearest_Rh_site_A": 0.0, "Bader_charge_e": 1.2}, "over_the_lowest_form_eV": {"r²SCAN": 0.0}}], "lowest_form_over_the_lowest_state_of_La_here_eV": {"r²SCAN": 0.0, "PBEsol": 0.0, "RPBE": 0.0}}, {"defect": "La in place of Rh, with one Rh vacancy", "searched": {"PET-MAD": {"starts": 20, "forms": 7, "paths": 16}, "r²SCAN": {"forms": 2, "paths": 1}}, "forms": [{"form": "A", "La": {"neighbours_A": {"Rh": [2.53, 2.53, 2.53, 2.53]}, "next_atom_beyond_those_A": 3.05, "Voronoi_volume_A3": 18.4, "from_the_nearest_Rh_site_A": 1.33, "Bader_charge_e": 1.28}, "emptiest_Rh_site_before_it_was_emptied": {"neighbours_A": {"Rh": [2.69, 2.69, 2.69, 2.69, 2.69, 2.69, 2.69, 2.69, 2.69, 2.69, 2.69, 2.69]}, "next_atom_beyond_those_A": 3.8, "Voronoi_volume_A3": 13.7}, "nearest_atom_to_that_site_now_A": 1.36, "La_to_that_A": 1.36, "over_the_lowest_form_eV": {"r²SCAN": 0.0}}, {"form": "B", "La": {"neighbours_A": {"Rh": [2.77, 2.77, 2.78, 2.78, 2.78, 2.79, 2.79, 2.79, 2.79, 2.8, 2.8, 2.81]}, "next_atom_beyond_those_A": 3.76, "Voronoi_volume_A3": 15.3, "from_the_nearest_Rh_site_A": 0.04, "Bader_charge_e": 1.2}, "emptiest_Rh_site_before_it_was_emptied": {"neighbours_A": {"Rh": [2.69, 2.69, 2.69, 2.69, 2.69, 2.69, 2.69, 2.69, 2.69, 2.69, 2.69, 2.69]}, "next_atom_beyond_those_A": 3.8, "Voronoi_volume_A3": 13.7}, "nearest_atom_to_that_site_now_A": 2.56, "La_to_that_A": 4.62, "over_the_lowest_form_eV": {"r²SCAN": 1.11}}], "lowest_form_over_the_lowest_state_of_La_here_eV": {"r²SCAN": 0.64, "PBEsol": 0.9, "RPBE": 0.67}, "main_hops": [{"hop": 1, "between_forms": ["A", "B"], "atoms_that_move_A": [["Rh", 2.54], ["La", 1.33]], "La_at_the_top": {"neighbours_A": {"Rh": [2.64, 2.64, 2.66, 2.71, 2.81, 2.83, 2.94, 2.95, 2.97, 2.98, 3.06, 3.11]}, "next_atom_beyond_those_A": 3.5, "Voronoi_volume_A3": 16.4, "Bader_charge_e": 1.25}, "top_over_its_two_ends_eV": {"r²SCAN": [2.06, 0.95]}, "top_over_the_lowest_form_eV": {"r²SCAN": 2.06}}], "lowest_route_in_any_direction": {"hops_in_a_repeat": 4, "repeat_A": 2.69, "highest_hop": 1, "migration_barrier_eV": {"r²SCAN": 2.06, "PBEsol": 2.15, "RPBE": 1.86}}}, {"defect": "La as an interstitial, or on a site beside an interstitial Rh atom", "not_calculated": "The learned potential put this defect's forms, and any routes that it found, over 1 eV above another's."}], "at_the_boundary": [{"defect": "La on a site", "searched": {"PET-MAD": {"starts": 27, "forms": 11}, "r²SCAN": {"forms": 1}}, "forms": [{"form": "A", "La": {"height_A": 0.04, "neighbours_A": {"Rh": [2.89, 2.89, 2.9, 2.9, 2.9, 2.91, 2.91, 2.92, 2.93, 2.93, 2.95, 2.95]}, "next_atom_beyond_those_A": 3.77, "Voronoi_volume_A3": 18.1, "from_the_nearest_Rh_site_A": 0.01, "Bader_charge_e": 1.36}, "over_the_lowest_form_eV": {"r²SCAN": 0.0}}]}, {"defect": "La in place of Rh, with one Rh vacancy", "searched": {"PET-MAD": {"starts": 252, "forms": 183, "paths": 243}, "r²SCAN": {"forms": 10, "paths": 8, "further_tops_looked_at": 6}}, "forms": [{"form": "A", "La": {"height_A": 0.04, "neighbours_A": {"Rh": [2.82, 2.86, 2.86, 3.14, 3.14, 3.15, 3.15, 3.18, 3.2, 3.37, 3.37, 3.37, 3.37]}, "next_atom_beyond_those_A": 3.61, "Voronoi_volume_A3": 21.3, "from_the_nearest_Rh_site_A": 1.18, "Bader_charge_e": 1.52}, "emptiest_Rh_site_before_it_was_emptied": {"height_A": 1.15, "neighbours_A": {"Rh": [2.37, 2.58, 2.58, 2.6, 2.6, 2.65, 2.65, 2.78, 2.78, 2.85]}, "next_atom_beyond_those_A": 3.63, "Voronoi_volume_A3": 14.3}, "nearest_atom_to_that_site_now_A": 1.19, "La_to_that_A": 1.19, "over_the_lowest_form_eV": {"r²SCAN": 0.0}}, {"form": "B", "La": {"height_A": 1.17, "neighbours_A": {"Rh": [2.66, 2.75, 2.82, 2.89, 3.0, 3.04, 3.04, 3.05, 3.12, 3.22, 3.36, 3.44, 3.44, 3.45, 3.49]}, "next_atom_beyond_those_A": 3.89, "Voronoi_volume_A3": 19.4, "from_the_nearest_Rh_site_A": 0.85, "Bader_charge_e": 1.41}, "emptiest_Rh_site_before_it_was_emptied": {"height_A": 1.15, "neighbours_A": {"Rh": [2.37, 2.58, 2.58, 2.6, 2.6, 2.65, 2.65, 2.78, 2.78, 2.85]}, "next_atom_beyond_those_A": 3.63, "Voronoi_volume_A3": 14.3}, "nearest_atom_to_that_site_now_A": 1.99, "La_to_that_A": 1.99, "over_the_lowest_form_eV": {"r²SCAN": 1.39}}, {"form": "C", "La": {"height_A": 0.04, "neighbours_A": {"Rh": [2.81, 2.89, 2.91, 2.91, 2.92, 3.12, 3.14, 3.18, 3.22, 3.3, 3.53]}, "next_atom_beyond_those_A": 3.76, "Voronoi_volume_A3": 21.9, "from_the_nearest_Rh_site_A": 1.28, "Bader_charge_e": 1.5}, "emptiest_Rh_site_before_it_was_emptied": {"height_A": 1.22, "neighbours_A": {"Rh": [2.37, 2.59, 2.59, 2.6, 2.61, 2.64, 2.64, 2.79, 2.83, 2.83]}, "next_atom_beyond_those_A": 3.64, "Voronoi_volume_A3": 14.4}, "nearest_atom_to_that_site_now_A": 1.76, "La_to_that_A": 1.76, "host_atoms_well_off_their_sites": 1, "over_the_lowest_form_eV": {"r²SCAN": 1.8}}, {"form": "D", "La": {"height_A": 0.93, "neighbours_A": {"Rh": [2.65, 2.75, 2.83, 2.88, 2.96, 3.04, 3.19, 3.21, 3.23, 3.24, 3.29]}, "next_atom_beyond_those_A": 3.53, "Voronoi_volume_A3": 20.9, "from_the_nearest_Rh_site_A": 0.95, "Bader_charge_e": 1.45}, "emptiest_Rh_site_before_it_was_emptied": {"height_A": 0.03, "neighbours_A": {"Rh": [2.76, 2.76, 2.77, 2.77, 2.78, 2.78, 2.79, 2.83, 2.83, 2.85, 2.86, 2.88]}, "next_atom_beyond_those_A": 3.8, "Voronoi_volume_A3": 16.2}, "nearest_atom_to_that_site_now_A": 1.93, "La_to_that_A": 1.93, "over_the_lowest_form_eV": {"r²SCAN": 1.95}}, {"form": "E", "La": {"height_A": 0.03, "neighbours_A": {"Rh": [2.86, 2.88, 2.89, 2.89, 2.9, 2.9, 2.91, 2.92, 2.92, 2.93, 2.94, 2.95]}, "next_atom_beyond_those_A": 3.76, "Voronoi_volume_A3": 18.0, "from_the_nearest_Rh_site_A": 0.01, "Bader_charge_e": 1.35}, "emptiest_Rh_site_before_it_was_emptied": {"height_A": 1.15, "neighbours_A": {"Rh": [2.37, 2.58, 2.58, 2.6, 2.6, 2.65, 2.65, 2.78, 2.78, 2.85]}, "next_atom_beyond_those_A": 3.63, "Voronoi_volume_A3": 14.3}, "nearest_atom_to_that_site_now_A": 2.11, "La_to_that_A": 4.75, "over_the_lowest_form_eV": {"r²SCAN": 2.61}}, {"form": "F", "La": {"height_A": 0.16, "neighbours_A": {"Rh": [2.75, 2.82, 2.86, 2.86, 2.93, 2.93, 2.95, 3.02, 3.06, 3.09, 3.09, 3.11]}, "next_atom_beyond_those_A": 3.66, "Voronoi_volume_A3": 18.7, "from_the_nearest_Rh_site_A": 0.29, "Bader_charge_e": 1.39}, "emptiest_Rh_site_before_it_was_emptied": {"height_A": 1.15, "neighbours_A": {"Rh": [2.37, 2.58, 2.58, 2.6, 2.6, 2.65, 2.65, 2.78, 2.78, 2.85]}, "next_atom_beyond_those_A": 3.63, "Voronoi_volume_A3": 14.3}, "nearest_atom_to_that_site_now_A": 1.44, "La_to_that_A": 4.51, "host_atoms_well_off_their_sites": 1, "over_the_lowest_form_eV": {"r²SCAN": 2.63}}, {"form": "G", "La": {"height_A": 0.01, "neighbours_A": {"Rh": [2.52, 2.58]}, "next_atom_beyond_those_A": 2.86, "Voronoi_volume_A3": 19.5, "from_the_nearest_Rh_site_A": 1.32, "Bader_charge_e": 1.36}, "emptiest_Rh_site_before_it_was_emptied": {"height_A": 1.15, "neighbours_A": {"Rh": [2.37, 2.58, 2.58, 2.6, 2.6, 2.65, 2.65, 2.78, 2.78, 2.85]}, "next_atom_beyond_those_A": 3.63, "Voronoi_volume_A3": 14.3}, "nearest_atom_to_that_site_now_A": 2.18, "La_to_that_A": 3.32, "host_atoms_well_off_their_sites": 1, "over_the_lowest_form_eV": {"r²SCAN": 3.25}}], "lowest_form_over_the_lowest_state_of_La_here_eV": {"r²SCAN": 0.0, "PBEsol": 0.0, "RPBE": 0.0}, "main_hops": [{"hop": 1, "between_forms": ["D", "F"], "atoms_that_move_A": [["La", 1.65], ["Rh", 1.5]], "La_at_the_top": {"height_A": 0.16, "neighbours_A": {"Rh": [2.75, 2.82, 2.86, 2.86, 2.93, 2.93, 2.95, 3.02, 3.06, 3.09, 3.09, 3.11]}, "next_atom_beyond_those_A": 3.66, "Voronoi_volume_A3": 18.7, "Bader_charge_e": 1.39}, "top": "Its higher end, as no barrier was found between the two.", "top_over_its_two_ends_eV": {"r²SCAN": [0.68, 0.0]}, "top_over_the_lowest_form_eV": {"r²SCAN": 2.63}}, {"hop": 2, "between_forms": ["E", "E"], "atoms_that_move_A": [["Rh", 2.59], ["Rh", 2.54]], "Rh_at_the_top": {"height_A": 1.14, "neighbours_A": {"Rh": [2.5, 2.57, 2.57, 2.58, 2.61, 2.62, 2.78, 2.84]}, "next_atom_beyond_those_A": 3.27, "Voronoi_volume_A3": 15.7, "Bader_charge_e": 0.02}, "top_over_its_two_ends_eV": {"r²SCAN": [0.75, 0.75]}, "top_over_the_lowest_form_eV": {"r²SCAN": 3.36}}, {"hop": 3, "between_forms": ["G", "B"], "atoms_that_move_A": [["Rh", 2.81], ["Rh", 2.05], ["La", 1.92]], "La_at_the_top": {"height_A": 0.25, "neighbours_A": {"Rh": [2.5, 2.7, 2.74, 2.91, 2.98, 3.01]}, "next_atom_beyond_those_A": 3.26, "Voronoi_volume_A3": 19.9, "Bader_charge_e": 1.38}, "top_over_its_two_ends_eV": {"r²SCAN": [0.51, 2.37]}, "top_over_the_lowest_form_eV": {"r²SCAN": 3.76}}, {"hop": 4, "between_forms": ["C", "G"], "atoms_that_move_A": [["Rh", 2.73], ["La", 0.81]], "La_at_the_top": {"height_A": 0.07, "neighbours_A": {"Rh": [2.56, 2.57]}, "next_atom_beyond_those_A": 2.95, "Voronoi_volume_A3": 20.0, "Bader_charge_e": 1.38}, "top_over_its_two_ends_eV": {"r²SCAN": [2.22, 0.77]}, "top_over_the_lowest_form_eV": {"r²SCAN": 4.02}}], "lowest_route_along_[001]": {"hops_in_a_repeat": 14, "repeat_A": {"[001]": 3.8, "[1-20]": 0.0}, "highest_hop": 2, "migration_barrier_eV": {"r²SCAN": 3.36, "PBEsol": 3.45, "RPBE": 3.06}}, "lowest_route_along_[1-20]": {"hops_in_a_repeat": 11, "repeat_A": {"[001]": 1.9, "[1-20]": 4.25}, "highest_hop": 4, "migration_barrier_eV": {"r²SCAN": 4.02, "PBEsol": 4.26, "RPBE": 3.71}}}, {"defect": "La as an interstitial, or on a site beside an interstitial Rh atom", "searched": {"PET-MAD": {"starts": 164, "forms": 64, "paths": 665}, "r²SCAN": {"forms": 19, "paths": 9, "further_tops_looked_at": 15}}, "forms": [{"form": "A", "La": {"height_A": 1.25, "neighbours_A": {"Rh": [2.81, 2.81, 2.87, 2.87, 2.97, 2.97, 3.07, 3.07, 3.15, 3.18, 3.25, 3.25, 3.3, 3.49]}, "next_atom_beyond_those_A": 3.67, "Voronoi_volume_A3": 19.3, "from_the_nearest_Rh_site_A": 0.65, "Bader_charge_e": 1.46}, "Rh_atom_farthest_off_a_site": {"height_A": 0.44, "neighbours_A": {"Rh": [2.37, 2.39, 2.53, 2.61, 2.69, 2.72, 2.83, 2.86, 2.92]}, "next_atom_beyond_those_A": 3.07, "Voronoi_volume_A3": 14.8, "from_the_nearest_Rh_site_A": 1.65}, "La_to_that_A": 3.07, "host_atoms_well_off_their_sites": 2, "over_the_lowest_form_eV": {"r²SCAN": 0.0}}, {"form": "B", "La": {"height_A": 1.15, "neighbours_A": {"Rh": [2.81, 2.81, 2.87, 2.87, 2.97, 2.97, 3.07, 3.07, 3.16, 3.17, 3.26, 3.26, 3.31]}, "next_atom_beyond_those_A": 3.52, "Voronoi_volume_A3": 19.4, "from_the_nearest_Rh_site_A": 0.67, "Bader_charge_e": 1.46}, "Rh_atom_farthest_off_a_site": {"height_A": 0.35, "neighbours_A": {"Rh": [2.37, 2.38, 2.53, 2.61, 2.7, 2.73, 2.84, 2.86, 2.9]}, "next_atom_beyond_those_A": 3.07, "Voronoi_volume_A3": 14.9, "from_the_nearest_Rh_site_A": 1.67}, "La_to_that_A": 3.07, "host_atoms_well_off_their_sites": 2, "over_the_lowest_form_eV": {"r²SCAN": 0.05}}, {"form": "C", "La": {"height_A": 0.04, "neighbours_A": {"Rh": [2.87, 2.89, 2.89, 2.89, 2.91, 2.91, 2.92, 2.92, 2.93, 2.93, 2.99, 3.01]}, "next_atom_beyond_those_A": 3.65, "Voronoi_volume_A3": 18.3, "from_the_nearest_Rh_site_A": 0.05, "Bader_charge_e": 1.37}, "Rh_atom_farthest_off_a_site": {"height_A": 0.05, "neighbours_A": {"Rh": [2.37, 2.38, 2.48, 2.48, 2.48, 2.49, 2.6, 2.66, 2.68]}, "next_atom_beyond_those_A": 3.23, "Voronoi_volume_A3": 12.5, "from_the_nearest_Rh_site_A": 2.05}, "La_to_that_A": 4.64, "host_atoms_well_off_their_sites": 1, "over_the_lowest_form_eV": {"r²SCAN": 0.06}}, {"form": "D", "La": {"height_A": 0.05, "neighbours_A": {"Rh": [2.79, 2.82, 2.89, 2.9, 2.91, 2.91, 2.96, 2.96, 2.96, 3.04, 3.09, 3.1, 3.1]}, "next_atom_beyond_those_A": 3.64, "Voronoi_volume_A3": 18.3, "from_the_nearest_Rh_site_A": 0.15, "Bader_charge_e": 1.39}, "Rh_atom_farthest_off_a_site": {"height_A": 0.11, "neighbours_A": {"Rh": [2.4, 2.43, 2.48, 2.49, 2.52, 2.54, 2.54, 2.74, 3.0], "La": [2.9]}, "next_atom_beyond_those_A": 3.21, "Voronoi_volume_A3": 13.0, "from_the_nearest_Rh_site_A": 2.11}, "La_to_that_A": 2.9, "host_atoms_well_off_their_sites": 1, "over_the_lowest_form_eV": {"r²SCAN": 0.15}}, {"form": "E", "La": {"height_A": 0.82, "neighbours_A": {"Rh": [2.45, 2.57, 2.6, 2.73, 2.75, 2.9, 3.0, 3.02]}, "next_atom_beyond_those_A": 3.23, "Voronoi_volume_A3": 17.1, "from_the_nearest_Rh_site_A": 0.73, "Bader_charge_e": 1.22}, "Rh_atom_farthest_off_a_site": {"height_A": 0.05, "neighbours_A": {"Rh": [2.34, 2.43, 2.49, 2.54, 2.55, 2.59, 2.71, 2.85, 3.02], "La": [2.75]}, "next_atom_beyond_those_A": 3.36, "Voronoi_volume_A3": 13.4, "from_the_nearest_Rh_site_A": 1.99}, "La_to_that_A": 2.75, "host_atoms_well_off_their_sites": 1, "over_the_lowest_form_eV": {"r²SCAN": 1.38}}], "main_hops": [{"hop": 1, "between_forms": ["one that isn't listed", "one that isn't listed"], "atoms_that_move_A": [["La", 2.4], ["Rh", 2.35], ["Rh", 2.28]], "La_at_the_top": {"height_A": 0.6, "neighbours_A": {"Rh": [2.38, 2.46, 2.7, 2.93, 2.95]}, "next_atom_beyond_those_A": 3.04, "Voronoi_volume_A3": 18.6, "Bader_charge_e": 1.3}, "top_over_the_lowest_form_eV": {"r²SCAN": 1.88}}, {"hop": 2, "between_forms": ["D", "E"], "atoms_that_move_A": [["Rh", 2.32], ["Rh", 2.24], ["La", 2.17]], "La_at_the_top": {"height_A": 0.38, "neighbours_A": {"Rh": [2.47, 2.65, 2.67, 2.89, 3.03, 3.07, 3.14]}, "next_atom_beyond_those_A": 3.22, "Voronoi_volume_A3": 19.7, "Bader_charge_e": 1.36}, "top_over_its_two_ends_eV": {"r²SCAN": [1.77, 0.53]}, "top_over_the_lowest_form_eV": {"r²SCAN": 1.91}}], "lowest_route_along_[001]": {"hops_in_a_repeat": 6, "repeat_A": {"[001]": 1.9, "[1-20]": 4.25}, "highest_hop": 2, "migration_barrier_eV": {"r²SCAN": 1.91, "PBEsol": 1.99, "RPBE": 1.78}}, "lowest_route_along_[1-20]": {"hops_in_a_repeat": 6, "repeat_A": {"[001]": 1.9, "[1-20]": 4.25}, "highest_hop": 2, "migration_barrier_eV": {"r²SCAN": 1.91, "PBEsol": 1.99, "RPBE": 1.78}}}], "result": {"in the perfect crystal": {"carried_in_r²SCAN_by": "La in place of Rh, with one Rh vacancy", "activation_energy_eV": {"r²SCAN": 2.7, "PBEsol": 3.06, "RPBE": 2.53}}, "along [001]": {"carried_in_r²SCAN_by": "La in place of Rh, with one Rh vacancy", "activation_energy_eV": {"r²SCAN": 3.36, "PBEsol": 3.45, "RPBE": 3.06}}, "along [1-20]": {"carried_in_r²SCAN_by": "La in place of Rh, with one Rh vacancy", "activation_energy_eV": {"r²SCAN": 4.02, "PBEsol": 4.26, "RPBE": 3.71}}, "segregation_energy_eV_negative_if_bound": {"r²SCAN": -3.39, "PBEsol": -3.31, "RPBE": -3.11}, "easiest_top_over_the_lowest_state_in_the_perfect_crystal_eV": {"r²SCAN": -0.03, "PBEsol": 0.14, "RPBE": -0.05}, "easiest_direction_less_the_perfect_crystal_eV": {"r²SCAN": 0.66, "PBEsol": 0.4, "RPBE": 0.53}, "agreement": "The methods agree on the sign. In r²SCAN, PBEsol and RPBE the activation energy is higher along the boundary. They span 0.26 eV, or 39% of the largest.", "with_the_segregation_energy_counted": {"about": "That difference plus the segregation energy is the change in the activation energy of the flux of La, while it's dilute and in equilibrium with the perfect crystal. A strongly bound one soon fills its sites, and then gains less.", "easiest_direction_less_the_perfect_crystal_eV": {"r²SCAN": -2.73, "PBEsol": -2.92, "RPBE": -2.58}, "agreement": "The methods agree on the sign. In r²SCAN, PBEsol and RPBE that flux has a lower activation energy along the boundary. They span 0.34 eV, or 12% of the largest."}, "log10_rates": {"about": "The common logarithm of (kT/h) exp(−E/kT), per second, with that activation energy as E. The prefactor is assumed, and entropies and correlation are left out, so it may be off by a few powers of ten.", "at_100_C": {"easiest direction": {"r²SCAN": -32.5, "PBEsol": -33.7, "RPBE": -28.4, "spread": 5.3}, "perfect crystal": {"r²SCAN": -23.6, "PBEsol": -28.4, "RPBE": -21.3, "spread": 7.1}}, "at_400_C": {"easiest direction": {"r²SCAN": -12.0, "PBEsol": -12.7, "RPBE": -9.8, "spread": 2.9}, "perfect crystal": {"r²SCAN": -7.1, "PBEsol": -9.8, "RPBE": -5.8, "spread": 4.0}}}}, "structures": {"of": "La in place of Rh, with one Rh vacancy, at the boundary, relaxed in r²SCAN", "cell_A": [[9.5016, -4.2492, 0.0], [0.0, 8.4984, 0.0], [0.0, 0.0, 26.248]], "boundary_at_z_A": 13.12, "symbols": "Rh Rh Rh Rh Rh Rh Rh Rh Rh Rh Rh Rh Rh Rh Rh Rh Rh Rh Rh Rh Rh Rh Rh Rh Rh Rh Rh Rh Rh Rh Rh Rh Rh Rh Rh Rh Rh Rh Rh Rh Rh Rh Rh Rh Rh Rh Rh Rh Rh Rh Rh Rh Rh Rh Rh Rh Rh Rh Rh Rh Rh Rh Rh Rh Rh Rh Rh Rh Rh Rh Rh Rh Rh Rh Rh Rh Rh Rh Rh Rh Rh Rh Rh Rh Rh Rh Rh Rh Rh Rh Rh Rh Rh Rh Rh Rh Rh Rh Rh Rh Rh Rh Rh Rh Rh Rh Rh Rh Rh Rh Rh Rh Rh Rh Rh Rh Rh Rh Rh Rh Rh Rh Rh Rh Rh Rh Rh Rh Rh Rh Rh Rh Rh Rh Rh Rh Rh Rh Rh Rh Rh Rh Rh Rh Rh Rh Rh Rh La", "lowest_form_A": [[0.95, 2.61, 1.15], [2.85, 0.88, 1.79], [2.85, 0.83, 24.38], [0.95, 2.54, 25.02], [0.95, 0.02, 26.21], [4.75, 2.61, 1.15], [6.65, 0.88, 1.79], [6.65, 0.83, 24.38], [4.75, 2.54, 25.02], [4.75, 0.02, 26.21], [2.85, 6.86, 1.15], [4.75, 5.13, 1.79], [4.75, 5.08, 24.38], [2.85, 6.79, 25.02], [2.85, 4.27, 26.21], [8.55, 2.61, 1.15], [10.45, 0.88, 1.79], [10.45, 0.83, 24.38], [8.55, 2.54, 25.02], [8.55, 0.02, 26.21], [6.65, 6.86, 1.15], [8.55, 5.13, 1.79], [8.55, 5.08, 24.38], [6.65, 6.79, 25.02], [6.65, 4.27, 26.21], [-0.95, 3.43, 2.7], [0.95, 1.71, 3.58], [2.85, 0.03, 4.38], [-0.95, 2.57, 5.26], [0.95, 0.87, 6.14], [0.95, 3.42, 6.94], [2.84, 1.73, 7.82], [0.95, 0.05, 8.71], [0.95, 2.58, 9.56], [2.81, 0.87, 10.42], [-0.98, 3.43, 11.24], [0.95, 4.58, 13.08], [-0.98, 3.4, 14.92], [2.8, 0.84, 15.74], [0.95, 2.54, 16.61], [-0.94, 4.24, 17.49], [2.84, 1.69, 18.34], [0.95, 3.38, 19.22], [0.95, 0.83, 20.02], [-0.95, 2.52, 20.91], [0.95, 4.22, 21.77], [0.95, 1.65, 22.58], [-0.95, 3.38, 23.47], [2.85, 3.43, 2.7], [4.75, 1.71, 3.58], [6.65, 0.02, 4.38], [2.85, 2.57, 5.26], [4.74, 0.88, 6.12], [4.75, 3.43, 6.93], [6.65, 1.74, 7.79], [4.75, 0.03, 8.64], [4.74, 2.58, 9.46], [6.63, 0.88, 10.32], [2.88, 3.43, 11.24], [4.74, 1.69, 11.9], [4.77, 4.22, 13.09], [4.74, 1.66, 14.27], [2.88, 3.4, 14.92], [6.64, 0.85, 15.84], [4.74, 2.55, 16.7], [2.84, 4.24, 17.49], [6.65, 1.7, 18.38], [4.75, 3.39, 19.24], [4.74, 0.83, 20.04], [2.85, 2.52, 20.91], [4.75, 4.22, 21.78], [4.75, 1.66, 22.58], [2.85, 3.38, 23.47], [0.95, 7.68, 2.7], [2.85, 5.96, 3.58], [4.75, 4.27, 4.38], [0.95, 6.82, 5.25], [2.85, 5.12, 6.13], [2.84, 7.68, 6.92], [4.75, 5.98, 7.79], [2.84, 4.27, 8.67], [2.84, 6.85, 9.46], [4.77, 5.13, 10.32], [0.95, 7.65, 11.24], [2.9, 5.95, 11.88], [3.06, 8.32, 13.09], [2.9, 5.92, 14.29], [0.95, 7.63, 14.92], [4.77, 5.1, 15.84], [2.84, 6.82, 16.7], [0.95, 8.51, 17.46], [4.75, 5.95, 18.38], [2.84, 7.64, 19.25], [2.85, 5.07, 20.03], [0.95, 6.77, 20.92], [2.85, 8.47, 21.79], [2.85, 5.9, 22.58], [0.95, 7.63, 23.47], [6.65, 3.43, 2.69], [8.55, 1.71, 3.58], [10.45, 0.02, 4.4], [6.65, 2.57, 5.25], [8.55, 0.87, 6.13], [8.56, 3.43, 6.92], [10.45, 1.74, 7.8], [8.56, 0.02, 8.67], [8.56, 2.6, 9.46], [10.45, 0.84, 10.37], [6.62, 3.42, 11.2], [8.5, 1.7, 11.88], [8.34, 4.07, 13.09], [8.5, 1.67, 14.29], [6.62, 3.39, 14.96], [10.45, 0.81, 15.79], [8.56, 2.57, 16.7], [6.65, 4.24, 17.52], [10.45, 1.7, 18.37], [8.56, 3.39, 19.25], [8.55, 0.82, 20.03], [6.65, 2.52, 20.92], [8.55, 4.22, 21.79], [8.55, 1.65, 22.58], [6.65, 3.38, 23.47], [4.75, 7.68, 2.69], [6.65, 5.96, 3.58], [8.55, 4.28, 4.38], [4.75, 6.82, 5.25], [6.66, 5.12, 6.12], [6.65, 7.68, 6.93], [8.56, 5.98, 7.82], [6.65, 4.28, 8.65], [6.66, 6.83, 9.46], [8.59, 5.12, 10.42], [4.78, 7.67, 11.2], [6.66, 5.94, 11.9], [6.64, 8.47, 13.09], [6.66, 5.9, 14.27], [4.78, 7.64, 14.96], [8.6, 5.09, 15.74], [6.66, 6.8, 16.7], [4.75, 8.49, 17.52], [8.56, 5.94, 18.35], [6.65, 7.64, 19.24], [6.66, 5.08, 20.04], [4.75, 6.77, 20.92], [6.65, 8.47, 21.78], [6.65, 5.91, 22.58], [4.75, 7.63, 23.48], [0.95, 1.76, 13.08]], "top_of_the_easiest_route_A": [[0.95, 2.61, 1.15], [2.85, 0.88, 1.79], [2.85, 0.83, 24.38], [0.95, 2.54, 25.02], [0.95, 0.02, 26.21], [4.75, 2.61, 1.15], [6.65, 0.88, 1.79], [6.65, 0.83, 24.38], [4.75, 2.54, 25.02], [4.75, 0.02, 26.21], [2.85, 6.86, 1.15], [4.75, 5.13, 1.79], [4.75, 5.08, 24.38], [2.85, 6.79, 25.02], [2.85, 4.27, 26.21], [8.55, 2.61, 1.15], [10.45, 0.88, 1.79], [10.45, 0.83, 24.38], [8.55, 2.54, 25.02], [8.55, 0.02, 26.21], [6.65, 6.86, 1.15], [8.55, 5.13, 1.79], [8.55, 5.08, 24.38], [6.65, 6.79, 25.02], [6.65, 4.27, 26.21], [-0.96, 3.44, 2.69], [0.94, 1.72, 3.57], [2.84, 0.04, 4.37], [-0.96, 2.58, 5.24], [0.93, 0.89, 6.12], [0.93, 3.46, 6.92], [2.83, 1.75, 7.8], [0.91, 0.06, 8.64], [0.91, 2.63, 9.46], [2.85, 0.87, 10.35], [-1.04, 3.42, 11.2], [0.94, 1.67, 11.86], [1.01, 1.58, 14.28], [-1.03, 3.28, 14.98], [2.95, 0.8, 15.74], [1.0, 2.54, 16.66], [-0.93, 4.19, 17.51], [2.88, 1.66, 18.36], [0.97, 3.36, 19.25], [0.97, 0.81, 20.05], [-0.94, 2.5, 20.92], [0.96, 4.2, 21.8], [0.96, 1.65, 22.59], [-0.95, 3.38, 23.48], [2.85, 3.44, 2.69], [4.74, 1.72, 3.58], [6.64, 0.03, 4.38], [2.84, 2.58, 5.25], [4.73, 0.89, 6.12], [4.73, 3.44, 6.93], [6.62, 1.76, 7.8], [4.74, 0.05, 8.67], [4.75, 2.6, 9.49], [6.59, 0.9, 10.38], [2.82, 3.42, 11.12], [4.65, 1.73, 12.06], [4.53, 4.37, 12.9], [3.0, 3.32, 14.94], [6.67, 0.74, 15.89], [4.8, 2.51, 16.71], [2.86, 4.2, 17.53], [6.67, 1.67, 18.38], [4.77, 3.37, 19.23], [4.77, 0.8, 20.04], [2.87, 2.5, 20.92], [4.77, 4.21, 21.79], [4.76, 1.64, 22.59], [2.86, 3.37, 23.47], [0.95, 7.69, 2.69], [2.84, 5.97, 3.57], [4.74, 4.28, 4.38], [0.94, 6.83, 5.24], [2.84, 5.14, 6.11], [2.83, 7.7, 6.9], [4.74, 6.01, 7.79], [2.84, 4.31, 8.64], [2.84, 6.87, 9.42], [4.76, 5.16, 10.35], [0.93, 7.64, 11.17], [2.86, 6.04, 11.84], [2.82, 8.46, 13.06], [2.96, 5.99, 14.3], [0.96, 7.56, 14.92], [4.7, 5.09, 15.91], [2.86, 6.79, 16.74], [1.0, 8.46, 17.53], [4.76, 5.92, 18.39], [2.87, 7.62, 19.28], [2.86, 5.05, 20.06], [0.96, 6.76, 20.94], [2.86, 8.46, 21.8], [2.86, 5.89, 22.59], [0.96, 7.62, 23.48], [6.65, 3.44, 2.69], [8.54, 1.72, 3.58], [10.44, 0.03, 4.37], [6.64, 2.58, 5.25], [8.53, 0.89, 6.12], [8.53, 3.45, 6.91], [10.43, 1.77, 7.75], [8.5, 0.05, 8.66], [8.51, 2.63, 9.44], [10.42, 0.92, 10.28], [6.57, 3.49, 11.31], [8.47, 1.79, 11.87], [8.71, 4.29, 12.96], [8.19, 2.05, 14.33], [5.6, 2.42, 14.26], [10.46, 0.85, 15.88], [8.6, 2.52, 16.77], [6.69, 4.2, 17.48], [10.48, 1.68, 18.43], [8.57, 3.38, 19.26], [8.56, 0.8, 20.05], [6.67, 2.51, 20.92], [8.56, 4.21, 21.8], [8.56, 1.64, 22.59], [6.66, 3.37, 23.48], [4.75, 7.68, 2.69], [6.64, 5.96, 3.58], [8.54, 4.28, 4.37], [4.73, 6.83, 5.24], [6.63, 5.13, 6.12], [6.63, 7.7, 6.92], [8.52, 6.0, 7.8], [6.62, 4.3, 8.67], [6.6, 6.85, 9.48], [8.48, 5.15, 10.37], [4.79, 7.72, 11.32], [6.64, 6.0, 12.18], [6.67, 8.63, 13.1], [6.65, 4.76, 14.42], [4.84, 7.68, 14.86], [8.65, 5.05, 15.87], [6.64, 6.71, 16.66], [4.76, 8.44, 17.49], [8.58, 5.91, 18.37], [6.67, 7.61, 19.24], [6.67, 5.06, 20.05], [4.76, 6.75, 20.93], [6.66, 8.46, 21.78], [6.66, 5.89, 22.58], [4.76, 7.62, 23.48], [0.82, 4.37, 13.16]]}, "notes_on_the_results": {"doubts": ["For La as an interstitial, or on a site beside an interstitial Rh atom, at the boundary: in this narrow cell it can travel through its periodic image, by a closed row of displaced atoms or by leaving a part of itself behind, which is no lone defect's route. Such forms, and the hops whose proposed paths do so, were set aside. ", "For La as an interstitial, or on a site beside an interstitial Rh atom, at the boundary: its highest hop along [001] moves 3 atoms at once, by 6.7 Å in all, in a cell only 8.5 Å wide, so its barrier may depend on that width.", "For La as an interstitial, or on a site beside an interstitial Rh atom, at the boundary: its highest hop along [1-20] moves 3 atoms at once, by 6.7 Å in all, in a cell only 8.5 Å wide, so its barrier may depend on that width."]}, "run_times": ["search for forms and paths on the learned potential PET-MAD, 24 runs (107 to 151 atoms): 2 to 4,292 s each on 8 vCPUs (AMD EPYC, Intel Xeon).", "search for forms and paths on the learned potential PET-MAD, 3 runs (149 to 151 atoms): 2,682 to 3,947 s each on 16 vCPUs (AMD EPYC, Intel Xeon).", "force constants on the learned potential PET-MAD, from which DFT's optimiser starts, 16 runs (149 to 151 atoms): 44 to 308 s each on 8 vCPUs (AMD EPYC, Intel Xeon).", "r²SCAN relaxations of forms, paths and saddles in the DFT code, 20 runs (149 to 151 atoms): 15 to 296 s each on one H100.", "r²SCAN single point, with a search for lower electronic states, in the DFT code, 22 runs (107 to 151 atoms): 34 to 76 s each on one H100.", "PBEsol stresses of the perfect crystal, for its lattice, in the DFT code (1 atoms): 6 s on 16 vCPUs (AMD EPYC).", "PBEsol single point, with a search for lower electronic states, in the DFT code, 8 runs (149 to 151 atoms): 27 to 32 s each on one H100.", "RPBE stresses of the perfect crystal, for its lattice, in the DFT code (1 atoms): 5 s on 16 vCPUs (AMD EPYC).", "RPBE single point, with a search for lower electronic states, in the DFT code, 8 runs (149 to 151 atoms): 27 to 34 s each on one H100.", "r²SCAN single point, with a search for lower electronic states, in the DFT code, 2 runs (108 to 150 atoms): 39 to 61 s each on one H200.", "PBEsol single point, with a search for lower electronic states, in the DFT code (150 atoms): 33 s on one H200.", "RPBE single point, with a search for lower electronic states, in the DFT code (150 atoms): 27 s on one H200.", "r²SCAN relaxations of forms, paths and saddles in the DFT code, 4 runs (107 to 108 atoms): 431 to 1,151 s each on 8 vCPUs (AMD EPYC 9755).", "PBEsol single point, with a search for lower electronic states, in the DFT code, 4 runs (107 to 108 atoms): 139 to 603 s each on 8 vCPUs (AMD EPYC, AMD EPYC 9755).", "RPBE single point, with a search for lower electronic states, in the DFT code, 4 runs (107 to 108 atoms): 259 to 510 s each on 8 vCPUs (AMD EPYC, AMD EPYC 9755)."]}